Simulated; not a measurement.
{"formula": "AgVF6", "space_group": "P4_2/mcm", "property": "electronic permittivity and Born charges", "method": {"name": "HSE06 perturbation theory, with the ions held, on the structure from r²SCAN", "program": "dft", "known_error": "In our tests of HSE06 on 19 crystals without moments, the electronic permittivity was typically 2% from the measured one, and at worst 35% too low."}, "notes": ["The indices and the reflectance, at normal incidence, hold well below the gap and above the vibrations, and the polarisability is by Clausius and Mossotti's relation. A single permittivity is a mean over directions, and the single index and the reflectance follow from the mean electronic permittivity. The principal indices are listed lowest first, and the birefringence is their spread.", "Tensors have x along a and y in the plane of a and b, and a Born tensor is that of the atom at its site's listed position, with a row for each direction of the field. An element's sites are numbered in the structure's order.", "The remaining notes are on the crystal's structure and ground state.", "r²SCAN puts Cu's and Ag's filled d levels too high, so such a compound's gap is typically 1 to 2 eV too narrow, and can close."], "caution": "Some of these results are doubtful; see the notes after them.", "values": {"electronic_permittivity": 3.14, "refractive_index": 1.77, "principal_refractive_indices": [1.764, 1.774, 1.774], "birefringence": 0.01, "reflectance_below_the_gap": 0.077, "electronic_polarisability_Å3_per_formula_unit": 10.4, "electronic_permittivity_tensor": [[3.15, 0, 0], [0, 3.15, 0], [0, 0, 3.11]], "born_charges_e": [{"site": "Ag", "mean": 1.43, "tensor": [[1.44, 0, 0], [0, 1.44, 0], [0, 0, 1.4]]}, {"site": "V", "mean": 5.47, "tensor": [[5.46, -0.26, 0], [-0.26, 5.46, 0], [0, 0, 5.49]]}, {"site": "F1", "mean": -1.11, "tensor": [[-1.35, -0.81, 0], [-0.81, -1.35, 0], [0, 0, -0.63]]}, {"site": "F2", "mean": -1.17, "tensor": [[-1.05, -0.56, -0.64], [-0.56, -1.05, -0.64], [-0.69, -0.69, -1.4]]}]}, "structure": {"cell": {"a": 4.79, "c": 9.139}, "sites": [["Ag", "2b", 0, 0, 0.25], ["V", "2c", 0.5, 0.5, 0], ["F", "4i", 0.236, 0.236, 0], ["F", "8o", 0.3128, 0.3128, 0.3624]], "relaxed_in": "r²SCAN", "starting_structure": "a guess, made by putting other elements into another crystal's structure, and relaxing or resizing it with learned potentials"}, "ground_state": {"method": "r²SCAN", "program": "dft", "energy_above_hull_meV_per_atom": 7, "magnetic_order": "none"}, "notes_on_the_results": {"notes": ["Where the gap without exact exchange is narrow or closed, as it is here, HSE06's electronic permittivity can be far off.", "The structure's stability wasn't tested in HSE06. In r²SCAN a vibration at Γ is imaginary, at 32i cm⁻¹.", "The remaining notes are on the crystal's structure and ground state.", "The crystal lies 7 meV per atom above another structure of this formula, one from Alexandria in space group R-3."]}, "run_times": {"this_property": ["HSE06 single point (16 atoms, 75 k-points): 25 s on 16 vCPUs (Intel Xeon).", "HSE06 DFPT permittivity and Born charges with their ground state (16 atoms, 75 k-points, further k-points of its own for the field's response): 98 s on 32 vCPUs (Intel Xeon).", "Together these used 59 vCPU-minutes."]}}